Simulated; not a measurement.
{"formula": "Na2Cu(CO3)(PO4)", "space_group": "P2_1/m", "property": "relaxed structure and formation energy", "method": {"name": "r²SCAN", "program": "dft", "known_error": "On oxides and halides in our tests, it missed measured formation enthalpies by 0.07 eV per atom and volumes by 1% on average. Its competing phases and elements may have used any of our builds. Put on one zero, their energies agreed within 0.13 meV per atom in nine of ten, but about one magnetic run in fifty ended in another state."}, "notes": ["DFT took every step of the relaxation. No distortion of lower symmetry was looked for, except any that an order of spins or orbitals brings, so the crystal may be unstable against one.", "The hull is built from a list of measured and predicted phases of these elements, in the same method. Most of those were relaxed by a learned potential and then loosely by DFT, which in a few left the potential's cell as it was.", "In our tests the cohesive energies of 22 transition metals missed by 0.4 eV per atom on average, and a compound carries its elements' errors in proportion.", "A label such as O1 counts that element's sites, in the structure's order.", "Its gap is called direct or indirect in the zone of the magnetic cell, which is twice as large as the crystal's primitive cell and folds its bands.", "r²SCAN can choose the wrong magnetic order, or give one to a crystal that really has none."], "caution": "Some of these results are doubtful; see the notes after them.", "structure": {"cell": {"a": 5.103, "b": 6.376, "c": 8.891, "beta": 91.3}, "sites": [["Na", "4f", 0.2398, 0.0111, 0.2586], ["Cu", "2e", 0.2134, 0.25, 0.8544], ["C", "2e", 0.2737, 0.25, 0.5806], ["P", "2e", 0.7112, 0.25, 0.0748], ["O", "2e", 0.0455, 0.25, 0.6408], ["O", "2e", 0.3088, 0.25, 0.4431], ["O", "2e", 0.408, 0.25, 0.0516], ["O", "2e", 0.465, 0.25, 0.6799], ["O", "2e", 0.839, 0.25, 0.9205], ["O", "4f", 0.2032, 0.5586, 0.8305]], "relaxed_in": "r²SCAN", "before_relaxation": {"source": "a calculated one from the Materials Project", "space_group": "P2_1/m", "cell": {"a": 5.179, "b": 6.441, "c": 9.021, "beta": 90.12}, "sites": [["Na", "4f", 0.2313, 0.0063, 0.2574], ["Cu", "2e", 0.2214, 0.25, 0.8564], ["C", "2e", 0.2721, 0.25, 0.5743], ["P", "2e", 0.7064, 0.25, 0.0748], ["O", "2e", 0.0535, 0.25, 0.6449], ["O", "2e", 0.2838, 0.25, 0.4349], ["O", "2e", 0.4056, 0.25, 0.054], ["O", "2e", 0.4741, 0.25, 0.6596], ["O", "2e", 0.8346, 0.25, 0.9205], ["O", "4f", 0.2104, 0.5594, 0.8311]]}}, "values": {"formation_energy_eV_per_atom": -1.806, "energy_above_hull_meV_per_atom": 7, "cohesive_energy_eV_per_atom": 4.88, "band_gap_eV": 1.25, "gap_is_direct": false, "least_direct_gap_eV": 1.26, "density_g_per_cm3": 3.04, "volume_Å3_per_atom": 12.05, "magnetic_order": "antiferromagnetic", "kind_of_order_is_decided_in_this_method": true, "net_moment_μB_per_formula_unit": 0.0, "dimensions_of_bonding": 3, "is_polar": false, "nearest_neighbours_Å": {"C–O": 1.24, "P–O": 1.53, "Cu–O": 1.98, "Na–O": 2.26}, "neighbours": {"Na": "7 O (6 at 2.26 to 2.55 and 1 at 2.98 Å)", "Cu": "6 O at 1.98 to 2.07 Å [CuO₆ octahedron, angles 64 to 111°]", "C": "3 O (1 at 1.24, 1 at 1.29 and 1 at 1.30 Å)", "P": "4 O (1 at 1.53, 2 at 1.54 and 1 at 1.56 Å)", "O1 and O4": "1 C at 1.29 to 1.30 Å, 1 Cu at 2.04 to 2.07 Å (C–O–Cu 91 to 92°) and 2 Na at 2.30 to 2.40 Å", "O2": "1 C at 1.24 Å and 2 Na at 2.26 Å", "O3 and O5": "1 P at 1.53 to 1.56 Å, 1 Cu at 2.00 to 2.01 Å (P–O–Cu 126 to 133°) and 2 Na at 2.33 to 2.55 Å", "O6": "1 P at 1.54 Å, 1 Cu at 1.98 Å (P–O–Cu 136°) and 2 Na at 2.40 and 2.98 Å"}, "shortest_distances_of_other_pairs_Å": {"Na–Cu": 3.0, "Na–Na": 3.05, "Na–C": 3.24, "Na–P": 3.31}, "lowest_mixture_of_other_formulas": [{"formula": "Na2CuP2O7", "space_group": "C2/c", "share_of_atoms": 0.5, "formation_energy_eV_per_atom": -2.172, "structure_is_from": "the Materials Project"}, {"formula": "Na2Cu(CO3)2", "space_group": "P2_1/c", "share_of_atoms": 0.458, "formation_energy_eV_per_atom": -1.583, "structure_is_from": "the Materials Project"}, {"formula": "O2", "space_group": "C2/m", "share_of_atoms": 0.042, "formation_energy_eV_per_atom": -0.028, "structure_is_from": "the Materials Project"}], "energy_above_that_mixture_meV_per_atom": 7}, "notes_on_the_results": {"notes": ["Through its 7 O, Na shares faces with 1 Na and 1 Cu, edges with 1 Na, 1 Cu and 1 P, and corners with 2 Na, 1 Cu, 3 C and 2 P. Through its 6 O, Cu shares faces with 2 Na, edges with 2 Na and 1 C, and corners with 2 Na and 4 P. Through its 3 O, C shares an edge with 1 Cu, and corners with 6 Na. Through its 4 O, P shares edges with 2 Na, and corners with 4 Na and 4 Cu.", "Started from a learned potential's guess instead, DFT ends with 24 of the 24 atoms over 0.15 Å from the places that are given, by up to 0.69 Å for O, in a cell that is strained by up to 4%, and with other spins. That is 623 meV higher for all 24 atoms together, or 26 meV per atom.", "The formation energy is relative to bcc Na, fcc Cu, graphite, black P (measured enthalpies usually start from red P or else from white P, which lies higher) and O₂ molecules.", "Another structure of this formula, one from the Materials Project in space group P2_1/m too but with its atoms arranged differently, lies 26 meV per atom above the crystal.", "Without a U, the gap in r²SCAN of a compound with moments on an open d shell can be several times too narrow."]}, "run_times": {"relaxation_and_ground_state": ["The learned potential PET-MAD, first guess at the structure, which DFT may not use (24 atoms): 13 s on 4 vCPUs (AMD EPYC).", "r²SCAN single point, 3 runs (24 atoms): from 13 s (40 k-points, light settings) to 46 s (36 k-points, spin-polarised) on 4 vCPUs (Intel Xeon), summing to 73 s.", "r²SCAN single point, 35 runs: from 8 s (24 atoms, 36 k-points, spin-polarised) to 89 s (48 atoms, 60 k-points, spin-polarised) on 16 vCPUs, summing to 12 min.", "r²SCAN relaxation, 5 runs: from 17 s (24 atoms, 36 k-points, spin-polarised, 6 steps) to 59 s (48 atoms, 24 k-points, spin-polarised, 5 steps) on 16 vCPUs (Intel Xeon), summing to 2.8 min.", "r²SCAN single point with band energies, 3 runs (48 atoms, 60 k-points, spin-polarised): from 83 s (bands at 51 k-points) to 3.4 min (bands at 44 k-points) on 16 vCPUs (Intel Xeon), summing to 7.2 min.", "Together these used 5.9 vCPU-hours."]}}